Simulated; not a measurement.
{"step": "SiClCH2CHCH2* → SiCH2CHCH2* + Cl*", "face": "NiSi(111)", "about": "Part of a network of reactions for the thermal atomic layer deposition of NiSi on itself. The slab was cut from the crystal at rev-vdW-DF2's lattice (a = 5.156, b = 3.364, c = 5.600 Å), and is 8.2 Å thick, with its lowest 57% of atoms held and Ni and Si outermost. In rev-vdW-DF2 it had the lowest surface energy, by only 1 to 3%, of 39 endings of 9 low-index faces that aren't polar, each in its smallest cell, at chemical potentials midway between those of the film's equilibria with its two neighbouring solids. In rev-vdW-DF2's tests of this slab with Cl, CO and an adatom, a finer k-mesh than the energies' moved an energy of adsorption by up to 0.01 eV (0.8%), a wider cell (where the site was the same) by 0.009 eV (0.7%), and more held layers by 0.03 eV (2.3%), where the percentages are of those energies' mean size.", "method": "Plane-wave PAW DFT in our DFT code. rev-vdW-DF2 made the structures and vibrations, from starts that learned potentials proposed, and r²SCAN+rVV10, optB88-vdW and RPBE are single points on those structures. optB88-vdW is close kin to rev-vdW-DF2, so their agreement shows little, and RPBE has no dispersion, so it binds large fragments too weakly. A star marks what is adsorbed. Each fragment is alone in its cell on a clean face, where a film that grows is crowded and rough. Energies are electronic, with no zero-point energy unless they say so. The slab is Ni42Si48, with its lowest 51 atoms held, in a cell of 1.16 nm² by 25 Å, with a dipole correction. Its k-mesh is 2×2 shifted for structures and 3×3 shifted for energies, which are extrapolated from a Gaussian smearing of 0.2 eV. Each energy had a search for lower electronic states. rev-vdW-DF2's also tested for a magnet, and the other methods have spin only where it found one. Wavenumbers are with the slab held still, so by the reduced mass the stretch of a bond to one of its atoms is too low, by up to about half where that atom is much the lighter. Reactants and products are each at their lowest found, and apart, from runs that aren't among those timed here. Atoms count as bonded within 1.22 times the sum of their covalent radii plus 0.1 Å, and hollows of different stacking aren't told apart.", "search": "The learned potential PET-MAD began 18 scans and 40 guesses with the bonds half made, and refined the lowest, which it also tried at 24 other places. Another learned potential climbed from 32 copies of the lowest tops. DFT tried 2 of the lowest paths, and a lower one may exist. Moves between sites and conformers are taken to be faster than the step. One calculator jumped between all these structures, which is the likely cause of any warning on its trajectory's energy.", "known_errors": ["Against 15 barriers of small molecules on Ru, Rh, Ir and NiAl, derived from measurements (three are those of functionals that match molecular beams, one of them RPBE), the mean absolute error was 0.41 eV (46% of the mean size) in rev-vdW-DF2, 0.50 (55%) in r²SCAN+rVV10, 0.35 (39%) in optB88-vdW and 0.16 (18%) in RPBE. On average rev-vdW-DF2 put the 7 from the gas 0.56 eV (77%) too low, the 5 splittings on the surface 0.29 eV (31%) too low and the 3 recombinations 0.28 eV (22%) too high. In rev-vdW-DF2, 29 differences between them of over 0.2 eV (0.87 on average) were 58% off, and 86% had the right sign. So rev-vdW-DF2 missed our pass mark (0.2 eV and 25%, with differences under 50% off and 85% right in sign). RPBE met it. Trends between faces are barely tested. No measured case had a halogen, a precursor or a large ligand, or was on Mo or a silicide.", "A random 162 steps were searched again on PET-MAD alone, about three times as hard and from another seed. In rev-vdW-DF2 its top was over 0.1 eV lower (about 14% of a typical barrier) in 24, and that much higher in 11. Only 10 of the lower ones were converged saddles that lead to the products, and those were at most 0.5 eV lower.", "As a test of the program alone, VASP made r²SCAN+rVV10 single points on the same structures for 1099 steps of smaller fragments without spin. Its barriers differed from our DFT code's by a mean 0.004 eV (0.6% of their mean size), and by at most 0.03."], "outcome": "The top is a saddle that was converged on DFT's forces, with a negative curvature along its mode. DFT relaxations from its two sides gave the structures before and after it. Those could stop at 0.05 eV/Å, so either may be a shelf and no true minimum.", "top_above_the_reactants_eV": {"rev-vdW-DF2": 0.27, "r²SCAN+rVV10": 0.26, "optB88-vdW": 0.29, "RPBE": 0.37, "range": "0.11 eV, 37% of their mean size (0.03 eV without RPBE)"}, "reaction_energy_eV": {"rev-vdW-DF2": -0.22, "r²SCAN+rVV10": -0.4, "optB88-vdW": -0.15, "RPBE": -0.2, "range": "0.25 eV, 103% of their mean size (0.25 eV without RPBE)", "signs": "agree"}, "rates": {"about": "By transition-state theory, at kT/h over the highest in free energy of the top and the two sides, with no tunnelling, diffusion or count of equivalent paths. Where two fragments meet, a constant is per site, and is to be multiplied by both coverages. The adsorbate's atoms vibrate harmonically on a rigid slab, with imaginary modes and those under 50 cm⁻¹ raised to that, which understates the entropy of what is loosely bound.", "°C": [200, 300, 400], "forward": {"rev-vdW-DF2_zero_point_change_to_the_top_eV": -0.03, "rev-vdW-DF2_prefactor_over_the_top_at_300_°C_per_s": "4.4e+12", "log10_rate_constant_per_s": {"rev-vdW-DF2": [10.0, 10.5, 10.8], "r²SCAN+rVV10": [10.2, 10.6, 10.9], "optB88-vdW": [9.8, 10.4, 10.7], "RPBE": [9.0, 9.7, 10.1], "range": [1.2, 0.9, 0.8], "range_without_RPBE": [0.4, 0.2, 0.2]}}, "backward": {"rev-vdW-DF2_zero_point_change_to_the_top_eV": -0.03, "rev-vdW-DF2_prefactor_over_the_top_at_300_°C_per_s": "5.5e+12", "log10_rate_constant_per_s": {"rev-vdW-DF2": [7.7, 8.6, 9.2], "r²SCAN+rVV10": [5.9, 7.2, 8.0], "optB88-vdW": [8.3, 9.1, 9.7], "RPBE": [6.9, 7.9, 8.7], "range": [2.4, 1.9, 1.7], "range_without_RPBE": [2.4, 1.9, 1.7]}}}, "in_rev-vdW-DF2": {"apart": {"SiClCH2CHCH2*": "C to 1 Si (×2); Si to 1 Ni and 2 Si", "SiCH2CHCH2*": "C to 1 Si (×2); Si to 3 Ni and 3 Si", "Cl*": "Cl to 1 Si"}, "along_the_path": {"before": {"eV_against_the_top_on_the_structures_mesh": -0.11, "parting_Si9–Cl10_Å": 2.13, "bonded": "C to 1 Si (×2); Si to 2 Si"}, "top": {"eV_against_the_top_on_the_structures_mesh": 0.0, "parting_Si9–Cl10_Å": 2.44, "bonded": "C to 1 Si (×2); Si to 3 Si; Cl to 1 Si"}, "after": {"eV_against_the_top_on_the_structures_mesh": -0.56, "parting_Si9–Cl10_Å": 3.95, "bonded": "C to 1 Si (×2); Si to 1 Ni and 3 Si; Cl to 1 Si"}}, "at_the_top": {"bonds_to_the_slab_Å": {"C1–Si(s)": [1.94], "C4–Si(s)": [2.01], "Si9–Si(s)": [2.3, 2.31, 2.88], "Cl10–Si(s)": [2.4]}, "own_bonds_Å": {"C1–C4": 1.54, "C4–C6": 1.55, "C6–Si9": 1.92, "Si9–Cl10": 2.44}, "bader_charge_e": -1.42, "bader_charges_e": {"C1": -0.62, "C4": -0.51, "C6": -0.63, "Si9": 0.89, "Cl10": -0.66}, "work_function_eV": {"clean": 4.92, "with_it": 4.41}, "largest_move_of_a_slab_atom_Å": 0.41, "wavenumbers_cm-1": "105i 96 110 115 180 204 252 297 337 381 460 576 654 663 701 841 972 999 1065 1075 1130 1153 1246 1370 1384 2927 2937 2945 2976 3000", "structure_Å": "C1 0.00 0.00 1.80; H2 0.21 0.90 2.40; H3 0.51 -0.84 2.31; C4 -1.52 -0.24 1.71; H5 -2.05 0.64 2.12; C6 -2.06 -1.51 2.43; H7 -3.04 -1.32 2.89; H8 -1.37 -1.87 3.22; Si9 -2.23 -2.83 1.05; Cl10 -1.52 -4.95 2.05; Si(s) 0.83 0.23 0.07; Si(s) -2.21 -0.23 -0.17; Si(s) -3.70 -3.68 -0.52; Si(s) -0.48 -2.67 -0.43; Si(s) -0.76 -5.94 -0.01"}}, "doubts": ["Some of these results are doubtful; see the notes after them."], "notes_on_the_results": {"doubts": ["SiClCH2CHCH2* moves an atom of the slab by 1.18 Å, so it doesn't simply lie on the face as that was cut."]}, "run_times": ["a search for a fragment's poses with the learned potential PET-MAD (100 atoms): 1,097 s on 16 vCPUs (AMD EPYC).", "a search for a step's saddles with the learned potential PET-MAD (100 atoms): 705 s on 16 vCPUs (AMD EPYC).", "rev-vdW-DF2 search for a saddle and its ends in our DFT code, with the learned potential PET-MAD choosing the steps (100 atoms): 1,012 s on 16 vCPUs (AMD EPYC).", "rev-vdW-DF2 relaxation of a slab in our DFT code (90 atoms): 40 s on 16 vCPUs (AMD EPYC).", "rev-vdW-DF2 single point on a slab in our DFT code, with a search for lower electronic states, 3 runs (90 to 100 atoms): 27 to 385 s each on 16 vCPUs (AMD EPYC).", "r²SCAN+rVV10 single point on a slab in our DFT code, with a search for lower electronic states, 2 runs (90 to 100 atoms): 126 to 215 s each on 16 vCPUs (AMD EPYC).", "optB88-vdW single point on a slab in our DFT code, with a search for lower electronic states, 2 runs (90 to 100 atoms): 44 to 72 s each on 16 vCPUs (AMD EPYC).", "RPBE single point on a slab in our DFT code, with a search for lower electronic states, 2 runs (90 to 100 atoms): 29 to 54 s each on 16 vCPUs (AMD EPYC).", "searches for saddles and their ends with a learned potential, and not DFT (100 atoms): 12 s on one shared H100.", "rev-vdW-DF2 force constants of an adsorbate by finite differences in our DFT code, 2 runs (100 atoms): 550 to 575 s each on 16 vCPUs (AMD EPYC)."]}